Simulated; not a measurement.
{"material": "amorphous Hf₅₆La₄₄ oxide", "nominal_atomic_percent": {"Hf": 20.14, "La": 15.83, "O": 64.03}, "how_its_cells_were_made": "The learned potential PET-MAD-S 1.6 cooled 6 melts of about 101 atoms (starting temperature 4300 to 4500 K) at 95 to 98 K/ps, with its pressure corrected to DFT's, to 45% of their starting temperature, and then to 300 K in a few ps. VASP, in r²SCAN+rVV10 without spin, then relaxed each glass's atoms and volume at 0 K. Springs kept the hot anions from pairing. So fast a quench leaves more disorder than a real glass has, and the composition may really crystallise or unmix.", "cell": "Number 2 of 6. One cell's values scatter about the glass's.", "atoms_in_the_cell": {"Hf": 20, "La": 16, "O": 64}, "structure": {"method": "A learned potential's quench, last relaxed in r²SCAN+rVV10 by our DFT code.", "cubic_cell_side_angstrom": 11.379, "positions_angstrom": {"Hf": [[4.27, 8.89, 5.89], [0.05, 6.8, 9.18], [1.8, 0.79, 10.47], [2.05, 4.36, 10.05], [7.43, 8.55, 6.18], [10.75, 2.53, 8.87], [7.47, 2.47, 8.28], [1.74, 8.34, 3.15], [5.4, 4.63, 10.45], [3.15, 2.74, 4.46], [2.52, 8.76, 0.04], [7.09, 5.07, 1.86], [10.73, 8.02, 6.26], [1.18, 9.92, 8.13], [0.17, 10.91, 1.99], [4.84, 1.54, 9.85], [8.95, 2.73, 3.16], [0.77, 2.78, 2.14], [3.57, 0.41, 7.05], [9.63, 10.5, 8.64]], "La": [[9.8, 4.56, 0.06], [1.82, 5.8, 5.85], [9.28, 4.45, 6.25], [5.78, 5.57, 5.26], [6.6, 1.16, 5.34], [5.37, 8.44, 2.53], [10.43, 6.46, 3.23], [5.04, 1.78, 1.73], [7.86, 6.52, 8.93], [3.75, 7.16, 8.73], [3.26, 5.29, 1.91], [6.23, 9.85, 9.49], [9.03, 8.53, 0.33], [11.2, 1.03, 5.66], [8.36, 0.97, 0.38], [8.83, 10.25, 3.54]], "O": [[1.59, 7.33, 10.45], [1.33, 2.51, 9.57], [8.42, 10.59, 10.21], [3.82, 6.9, 6.28], [8.33, 9.1, 7.89], [3.18, 7.69, 1.68], [3.42, 2.22, 6.36], [5.83, 0.98, 8.08], [7.17, 8.1, 10.42], [6.93, 3.29, 6.59], [7.43, 9.25, 2.07], [3.46, 8.97, 4.04], [5.61, 6.14, 2.8], [5.6, 5.72, 8.8], [10.79, 10.02, 6.87], [3.62, 5.58, 10.87], [4.25, 8.82, 10.54], [9.85, 6.7, 10.44], [1.52, 6.3, 3.23], [11.08, 3.04, 6.98], [7.6, 1.1, 2.97], [1.28, 4.18, 0.64], [3.16, 9.51, 7.55], [10.46, 1.51, 2.49], [9.85, 2.36, 10.69], [1.94, 9.95, 1.66], [4.87, 1.84, 3.96], [10.05, 6.69, 7.69], [9.0, 1.15, 8.08], [3.51, 1.25, 0.05], [10.88, 5.9, 5.41], [0.97, 1.12, 0.91], [1.03, 7.9, 7.62], [7.53, 6.46, 6.44], [6.03, 0.49, 11.15], [5.74, 8.62, 7.43], [1.66, 0.03, 6.74], [7.2, 5.32, 11.13], [0.01, 0.4, 8.95], [7.79, 4.45, 3.78], [11.29, 10.77, 3.89], [4.76, 10.89, 5.74], [2.05, 5.53, 8.37], [3.9, 3.33, 9.73], [7.59, 10.46, 5.44], [11.19, 8.52, 2.24], [8.88, 3.89, 8.58], [1.15, 2.45, 4.19], [0.88, 8.09, 4.98], [6.47, 2.88, 9.95], [1.72, 10.17, 10.16], [9.79, 10.63, 1.2], [8.04, 3.27, 1.38], [3.56, 4.63, 4.57], [5.31, 4.01, 1.15], [10.82, 9.05, 9.36], [9.12, 2.2, 5.08], [8.67, 6.33, 1.71], [10.55, 4.08, 2.52], [3.32, 0.5, 9.02], [9.18, 8.25, 4.96], [11.36, 4.68, 9.61], [5.92, 8.11, 4.81], [2.89, 2.88, 2.38]]}}, "density": {"method": "The volume that VASP's r²SCAN+rVV10 gave after the learned potential's quench.", "known_error": "It was 4% from the measured density (root mean square) in 45 oxide glasses and dense films.", "g_per_cm3": 7.68}, "thermal_conductivity": {"method": "Calculated by the harmonic theory of Allen and Feldman, in r²SCAN+rVV10 without spin, by our plane-wave PAW DFT code. That relaxed the cell's atoms again at its volume, to 0.003 eV/Å, and found its force constants by perturbation theory, at 500 eV and Γ. They were interpolated to 4×4×4 wavevectors, with the long-ranged forces of the Born charges. A mode's diffusivity sums its couplings to the others by the heat flux, and we gave that sum's delta function a Gaussian's standard deviation of 0.95 meV, which is four spacings of the lower half of the modes. The modes have Bose–Einstein statistics, and the structure is frozen at every temperature. Anharmonicity, the long free paths of sound waves, any electrons' heat and a film's interfaces are left out.", "known_error": "It usually reads low, and it failed its check on films. For about 55 bulk oxide glasses at room temperature, it gave a median 0.8 of the measured value, and 0.65 to 1.1 for eight in ten. About a quarter of those were measured as diffusivities, which we multiplied by our own heat capacities. For 19 oxide and nitride films the median was 0.8 too, but that range was 0.5 to 1.6, and it predicted the changes between one laboratory's films no better than assuming none. In–Zn and In–Ga–Zn oxides read 0.45 to 0.75, and no oxide of Hf or Zr could be checked. Other temperatures are nearly unchecked, and the cold values can be much lower still, as Si₃N₄'s was at 100 K.", "at_300_k_w_per_m_k": 0.732, "along_x_y_and_z_at_300_k_w_per_m_k": [0.801, 0.683, 0.71], "by_temperature_w_per_m_k": {"100 K": 0.407, "150 K": 0.536, "200 K": 0.626, "250 K": 0.689, "300 K": 0.732, "400 K": 0.784, "500 K": 0.811, "600 K": 0.828}}, "dielectric_response": {"method": "Perturbation theory in r²SCAN+rVV10 by our DFT code, on a shifted 2×2×2 mesh, with the ions' part from the harmonic modes at Γ. One soft mode can dominate that part in a cell.", "known_error": "These weren't themselves checked against measurements. In 356 oxide cells both constants were a median 2% above those of a method in VASP, whose static constant erred by about 25% against measured oxides. That one was 1.6 to 1.8 times too high for five of nine films with much La or Zr, and only 0.4 to 0.6 of the four highest measured constants, those of Nb₂O₅, SrTa₂O₆, LaLuO₃ and a bismuth borate.", "electronic_dielectric_constant": 4.16, "static_dielectric_constant": 21.9, "mean_born_charges_e": {"Hf": 4.75, "La": 4.17, "O": -2.53}}, "run_times": ["r²SCAN+rVV10 relaxation, perturbation theory with a field and Allen–Feldman sums in our DFT code (100 atoms): 938 s on 16 vCPUs (AMD EPYC)."]}